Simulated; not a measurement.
{"formula": "La2TiRh4Ge3", "space_group": "P-4m2", "property": "orbital make-up of the electronic states", "method": {"name": "r²SCAN, with Löwdin's projections of the states", "program": "our DFT code", "known_error": "In our tests on 61 crystals, our DFT code and VASP agreed within 0.05 eV on a centre and 1 point on a share nine times in ten, but another choice of orbitals often changes a share by 10 to 60% of itself, and typically moves a centre by 0.1 eV, or by 0.3 for an early metal's d and 0.7 for a metal's p."}, "notes": ["Our DFT code projects the states on free atoms' orbitals, made orthogonal by Löwdin's method, and our own script averages over energy, so counts and shares are approximate.", "A shell's centre is the mean energy of the middle 80% of its filled states, over all its element's atoms, and its marks are the means around their 10% and 90% points. Its count includes its share of the bonds, so a formally empty shell has one too.", "Energies are from the Fermi level, and states are counted down to −12 eV, or −17 for La 5d, Ti 3d, Ge 4s and Ge 4p. A shell may have gaps between its marks, so its centre is a mean and needn't be a level. Weight in a distant band can pull a mark far out, and the centre too.", "Densities of states are of both spins, and are converged to about 5%, except beside narrow peaks and in dips. Those at the Fermi level are averaged over about 0.1 eV, so beside a steep edge they take in its tail.", "The rest of the states lies in shells that aren't named, such as most elements' outer s, or in no orbital, as between the atoms. Most metals' empty p shells aren't projected on, so their neighbours' counts and shares take in part of that weight.", "The d shell of La is wide enough to take in part of the neighbours' states, so its weight in the filled states and at the Fermi level can be too high.", "The f shell of La is empty in the free atom, so its count is mixed in from other states, and its weight in the filled states and at the Fermi level depends much on the projection."], "values": {"filled_shells": {"La 5d": {"electrons_per_atom": 2.1, "centre_eV": -2.53, "lower_mark_eV": -7.0, "upper_mark_eV": -0.3}, "La 4f": {"electrons_per_atom": 0.2, "centre_eV": -1.95, "lower_mark_eV": -4.5, "upper_mark_eV": -0.2}, "Ti 3d": {"electrons_per_atom": 2.7, "centre_eV": -2.07, "lower_mark_eV": -4.3, "upper_mark_eV": -0.2}, "Rh 4d": {"electrons_per_atom": 8.3, "centre_eV": -2.87, "lower_mark_eV": -4.5, "upper_mark_eV": -1.4}, "Ge 4s": {"electrons_per_atom": 1.4, "centre_eV": -9.25, "lower_mark_eV": -9.8, "upper_mark_eV": -5.2}, "Ge 4p": {"electrons_per_atom": 2.8, "centre_eV": -3.39, "lower_mark_eV": -5.1, "upper_mark_eV": -0.7}}, "states_at_the_fermi_level_per_eV_per_atom": 0.52, "mean_states_per_eV_per_atom_in_ranges_from_the_fermi_level": {"−1.5 to 0 eV": 0.57, "−0.3 to 0 eV": 0.65, "0 to 0.3 eV": 0.7, "0 to 1.5 eV": 0.61}, "shares_at_the_fermi_level_percent": {"Rh 4d": 24, "La 5d": 23, "Ti 3d": 22, "Ge 4p": 19, "La 4f": 3, "Ge 4s": 2, "the rest": 7}, "states_at_the_fermi_level_per_eV_per_atom_of_its_element": {"La 5d": 0.6, "La 4f": 0.082, "Ti 3d": 1.16, "Rh 4d": 0.31, "Ge 4s": 0.029, "Ge 4p": 0.33}}, "structure": {"cell": {"a": 4.187, "c": 10.648}, "sites": [["La", "2g", 0, 0.5, 0.254], ["Ti", "1a", 0, 0, 0], ["Rh", "1c", 0.5, 0.5, 0.5], ["Rh", "1d", 0, 0, 0.5], ["Rh", "2g", 0, 0.5, 0.8628], ["Ge", "1b", 0.5, 0.5, 0], ["Ge", "2g", 0, 0.5, 0.6246]], "relaxed_in": "r²SCAN", "starting_structure": "a calculated one from the Alexandria database"}, "ground_state": {"method": "r²SCAN", "program": "our DFT code", "energy_above_hull_meV_per_atom": 6, "magnetic_order": "none"}, "notes_on_the_results": {"notes": ["Within 1.5 eV of the Fermi level the density of states, per eV and atom and averaged over about 0.1 eV, is highest (0.92) at +0.55 eV. It stays above half of that from −0.88 to +1.03 eV. Within 1.5 eV of the Fermi level it is lowest (0.29) at +1.20 eV."]}, "run_times": {"this_property": ["Our DFT code, r²SCAN single point with density of states (10 atoms, 324 k-points, 1,792-point k-mesh for the density of states): 30 s on 16 vCPUs (AMD EPYC)."]}}